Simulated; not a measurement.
{"formula": "V2Ir2Pd", "space_group": "P4/mbm", "property": "plasma frequency and Fermi velocity", "method": {"name": "r²SCAN", "program": "The DFT code and BoltzTraP2 26.3.1", "known_error": "In our tests on 28 metals, its plasma frequencies missed the measured ones by 13% in the median and were mostly too high, most of all in the magnets Fe and FeSn, at 1.7 and 2.6 times the measured."}, "notes": ["BoltzTraP2 interpolated the bands from 924 irreducible k-points. The sums over the Fermi surface are at 300 K, without spin–orbit coupling. The plasma frequency is Drude's, unscreened. All electrons are taken to have one mean free path λ, which isn't calculated. Correlations that make electrons heavier are left out."], "structure": {"cell": {"a": 7.21, "c": 2.785}, "sites": [["V", "4g", 0.1628, 0.6628, 0], ["Ir", "4h", 0.3643, 0.8643, 0.5], ["Pd", "2b", 0, 0, 0.5]], "relaxed_in": "r²SCAN", "starting_structure": "a calculated one from the Alexandria database"}, "values": {"plasma_frequency_eV": 3.6, "rms_fermi_velocity_1e5_m_per_s": 2.99, "resistivity_times_mean_free_path_1e-16_ohm_m2": 13.1, "lowest_plasma_frequency_eV": 2.95, "highest_plasma_frequency_eV": 4.63, "resistivity_times_mean_free_path_along_best_axis_1e-16_ohm_m2": 7.85, "resistivity_times_mean_free_path_along_worst_axis_1e-16_ohm_m2": 19.7}, "ground_state": {"method": "r²SCAN", "program": "dft", "energy_above_hull_meV_per_atom": 100, "magnetic_order": "none"}, "notes_on_the_results": {"notes": ["The plasma frequency is 2.95 eV in the ab plane and 4.63 along c, with a root mean square of 3.60. On their own k-mesh, these sums have 0.80 states per eV and atom at the Fermi level.", "The resistivity times λ is 19.7 × 10⁻¹⁶ Ω m² in the ab plane and 7.85 along c, with a harmonic mean of 13.1."]}, "run_times": {"this_property": ["r²SCAN single point with band energies (10 atoms, 288 k-points, bands at 66 k-points): 20 s on 4 vCPUs (Intel Xeon).", "r²SCAN single point with band energies, 6 runs (10 atoms, 288 k-points): from 11 s (bands at 320 k-points) to 35 s (bands at 924 k-points) on 16 vCPUs, summing to 1.8 min.", "BoltzTraP2, band interpolation and Boltzmann transport, 4 runs (10 atoms): from 4 s (12 bands, 66 irreducible k-points) to 11 s (14 bands, 924 irreducible k-points) on 4 vCPUs (AMD EPYC), summing to 26 s.", "Together these used 32 vCPU-minutes."]}}